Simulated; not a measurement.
{"formula": "Hf2ZrBi", "space_group": "P2_1/m", "property": "Bader charges", "method": {"name": "r²SCAN, with Bader's analysis of the density", "program": "our DFT code", "known_error": "In our tests on over 100 crystals, our DFT code's and VASP's mean charges of an element differed by 0.01 e in the median, and by about 0.3 e at most, in perchlorates, where our DFT code's match a calculation with all the electrons."}, "notes": ["Sites are numbered by element in the order of the structure's list, and are given only where an element's atoms differ by 0.05 e or more.", "A Bader charge is not an oxidation state: in a salt it's usually smaller, and in an alloy it also counts how the atoms share the space.", "Our own script averages the atoms' charges, and gives any maximum of the density on a bond between two like atoms of a non-metal or metalloid to those atoms.", "Electrons between the atoms, as in an electride, count as an atom's unless the density has a maximum there.", "The values leave out spin–orbit coupling."], "values": {"mean_charges_e": {"Hf": 0.29, "Zr": 1.08, "Bi": -1.66}, "charges_of_unlike_sites_e": {"Hf1": 0.33, "Hf2": 0.26}, "mean_basin_volumes_Å3": {"Hf": 20.2, "Zr": 19.6, "Bi": 33.9}}, "structure": {"cell": {"a": 4.312, "b": 4.204, "c": 10.492, "beta": 98.91}, "sites": [["Hf", "2e", 0.0407, 0.25, 0.1083], ["Hf", "2e", 0.458, 0.25, 0.8933], ["Zr", "2e", 0.8611, 0.25, 0.612], ["Bi", "2e", 0.624, 0.25, 0.3293]], "relaxed_in": "r²SCAN", "starting_structure": "a calculated one from the Alexandria database"}, "ground_state": {"method": "r²SCAN", "program": "our DFT code", "energy_above_hull_meV_per_atom": 0, "magnetic_order": "none"}, "run_times": {"this_property": ["Our DFT code, r²SCAN single point with Bader charges (8 atoms, 480 k-points): 32 s on 16 vCPUs (AMD EPYC)."]}}